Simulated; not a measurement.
{"formula": "VIr7", "space_group": "Fm-3m", "property": "optical response and colour of a metal", "method": {"name": "r²SCAN", "program": "dft", "known_error": "In our tests on 21 metals, its reflectance near 633 nm missed the measured one by 4 percentage points in the median, but by 19 to 28 in copper, TiN and AuAl₂, and in an earlier test by 38 in VN."}, "notes": ["The spectrum is that of independent particles, without local fields or spin–orbit coupling. The free electrons' damping isn't calculated, but taken as 0.1 eV. The transitions between bands are smeared by 0.1 eV, and their lifetimes, which would smooth peaks and dips, are left out.", "A reflectance is a flat surface's at normal incidence, and the colour is that of its mirror reflection in daylight. They and ε are means over polarisations. The film is free-standing and has that mean ε, and the sunlight is AM1.5G. The sphere is far smaller than the wavelength, and a value for a range is a mean over photon energy.", "These are the figures of the magnetic order that is given, and can change much with that order. The plasma energy and colour can be far off if the moments are false.", "The lowest plasmon is taken as the first energy at which ε₁ rises through zero with an ε₂ under 2, or under 5 if that zero is sharp."], "caution": "The crystal's structure or ground state is in some doubt; see the notes after the results.", "values": {"unscreened_plasma_energy_of_free_electrons_eV": 7.53, "lowest_plasmon_eV": null, "interband_onset_eV": null, "reflectance_percent": {"450 nm": 72, "550 nm": 71, "633 nm": 71, "650 nm": 71}, "permittivity_at_633_nm": {"ε1": -16, "ε2": 43}, "interband_ε2": {"0.5 eV": 111, "0.75 eV": 108, "1 eV": 63, "1.25 eV": 48, "1.5 eV": 44, "2 eV": 41, "3 eV": 23, "5 eV": 9.2}, "plasmonic_quality_−ε1/ε2_at_633_nm": 0.36, "colour_CIELAB": {"L*": 87, "a*": 0, "b*": 0, "C*": 1}, "sunlight_absorbed_by_an_opaque_piece_percent": 25, "daylight_through_a_10_nm_film_percent": 9, "absorption_of_a_small_sphere_in_water_um2_per_um3": {"400 to 700 nm": 7.0, "700 to 1350 nm": 2.4}, "mean_interband_ε2_from_800_to_2500_nm": 73}, "structure": {"cell": {"a": 7.659}, "sites": [["V", "4a", 0, 0, 0], ["Ir", "4b", 0.5, 0.5, 0.5], ["Ir", "24d", 0, 0.25, 0.25]], "relaxed_in": "r²SCAN", "starting_structure": "a calculated one from the Alexandria database"}, "ground_state": {"method": "r²SCAN", "program": "dft", "energy_above_hull_meV_per_atom": 18, "magnetic_order": "ferromagnetic"}, "notes_on_the_results": {"notes": ["The mean ε₁ first rises through zero at 8.48 eV, but with an ε₂ of 3.1 that is too damped to count as a plasmon. With such a loss a zero counts only if its width is under a fifth of its energy, and this one's width is 2.77 eV. The mean ε has no plasmon up to 24 eV.", "The mean ε₂ of the transitions between bands is already over 1 at 0.3 eV, the lowest energy that is looked at, so no onset is given.", "The absorption of a small sphere of it in water has no strong, clear peak between 0.5 and 5 eV, but rises to 43 μm² per μm³ by 5 eV. The sphere's plasmon needs ε₁ near −3.5 and a small ε₂.", "The remaining notes are on the crystal's structure and ground state.", "DFT often gives a metal weak moments that the real one lacks, so this one's may not be real."]}, "run_times": {"this_property": ["r²SCAN single point with independent-particle optics (8 atoms, 1,024 k-points, 76 empty bands, spin-polarised): 25 min on 4 vCPUs (AMD EPYC)."]}}